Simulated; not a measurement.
{"material": "amorphous Ge₂₂Sb₂₀Te₃₃Se₂₅", "nominal_atomic_percent": {"Ge": 22.0, "Sb": 20.0, "Se": 25.0, "Te": 33.0}, "how_its_cells_were_made": "A learned potential (a NEP) cooled 6 melts of about 100 atoms (starting temperature 1200 K) at 0.7 K/ps, under 0.3 GPa, and another, PET-MAD, annealed them. VASP, in r²SCAN+rVV10 without spin, then relaxed each glass's atoms and volume at 0 K. The melts were cooled under a load, which was chosen to bring six trial glasses near their measured densities. So fast a quench leaves more disorder than a real glass has, and the composition may really crystallise or unmix.", "cell": "Number 6 of 6. One cell's values scatter about the glass's.", "atoms_in_the_cell": {"Ge": 22, "Sb": 20, "Se": 25, "Te": 33}, "structure": {"method": "A learned potential's quench, last relaxed in r²SCAN+rVV10 by our DFT code.", "cubic_cell_side_angstrom": 14.664, "positions_angstrom": {"Ge": [[14.02, 0.9, 11.2], [12.15, 6.32, 7.17], [8.99, 1.17, 14.0], [1.0, 3.16, 11.83], [1.96, 8.68, 1.36], [13.72, 5.86, 4.39], [8.6, 13.52, 6.42], [10.97, 10.21, 13.4], [10.64, 13.99, 4.49], [13.41, 12.25, 6.39], [12.85, 14.41, 7.43], [10.9, 4.02, 2.1], [7.94, 9.38, 8.58], [2.26, 12.82, 8.72], [12.33, 7.67, 0.85], [0.02, 1.36, 8.04], [6.81, 2.52, 13.38], [7.88, 5.79, 0.26], [6.39, 9.97, 2.84], [6.47, 13.36, 8.18], [7.11, 2.29, 8.26], [4.5, 4.57, 1.51]], "Sb": [[0.5, 8.26, 7.66], [13.52, 1.76, 14.63], [10.52, 13.76, 10.75], [8.48, 12.52, 0.75], [4.32, 13.92, 0.81], [7.56, 8.8, 13.73], [9.22, 9.82, 5.22], [7.96, 5.81, 9.08], [4.12, 6.34, 13.34], [4.34, 3.07, 10.51], [14.48, 5.37, 0.31], [5.26, 13.66, 4.5], [10.99, 8.26, 10.12], [4.23, 7.36, 8.9], [4.12, 10.0, 7.65], [0.3, 0.72, 4.14], [3.55, 6.96, 4.75], [12.46, 12.25, 1.4], [7.9, 4.45, 4.76], [1.36, 11.11, 12.66]], "Se": [[10.4, 9.39, 0.89], [13.23, 4.42, 6.3], [6.35, 10.84, 0.38], [11.81, 11.77, 4.64], [12.04, 12.34, 13.48], [9.09, 3.53, 8.73], [2.43, 9.13, 9.65], [2.51, 4.91, 10.81], [6.29, 4.33, 11.75], [6.77, 3.66, 0.93], [13.23, 7.97, 5.67], [13.16, 3.16, 2.22], [13.07, 13.47, 10.18], [2.62, 10.77, 0.17], [13.49, 2.77, 9.49], [4.21, 13.89, 7.4], [8.99, 10.38, 12.1], [1.52, 0.45, 9.66], [8.03, 11.7, 3.84], [12.46, 0.91, 5.21], [9.45, 2.74, 3.48], [9.5, 11.03, 7.51], [7.99, 13.73, 13.17], [12.87, 6.54, 9.41], [5.21, 3.72, 8.12]], "Te": [[1.41, 7.42, 13.65], [14.04, 9.28, 2.12], [9.63, 6.89, 6.97], [3.43, 0.74, 3.14], [9.39, 6.36, 11.43], [10.75, 14.57, 1.8], [13.41, 4.48, 12.51], [6.84, 14.52, 2.05], [11.25, 6.4, 3.22], [0.05, 13.96, 1.15], [1.64, 13.86, 13.03], [8.29, 6.69, 2.84], [4.45, 1.32, 13.49], [4.11, 11.36, 3.3], [6.91, 0.47, 10.11], [1.01, 12.86, 5.26], [3.5, 12.52, 11.27], [1.51, 5.55, 3.35], [1.53, 3.0, 0.08], [10.71, 1.59, 11.97], [10.34, 0.32, 8.12], [6.24, 11.18, 9.72], [2.64, 5.8, 7.14], [5.11, 4.21, 4.13], [1.44, 2.39, 6.16], [6.68, 8.73, 6.17], [10.25, 4.58, 14.35], [13.64, 10.6, 8.36], [12.75, 8.7, 12.27], [5.05, 7.26, 1.17], [5.29, 8.59, 12.01], [1.99, 9.43, 5.56], [7.27, 1.4, 5.82]]}}, "density": {"method": "The volume that VASP's r²SCAN+rVV10 gave after the learned potential's quench.", "known_error": "It was about 4% under the measured density in 32 chalcogenide glasses and films.", "g_per_cm3": 5.38}, "thermal_conductivity": {"method": "Calculated by the harmonic theory of Allen and Feldman, in r²SCAN+rVV10 without spin, by our plane-wave PAW DFT code. That relaxed the cell's atoms again at its volume, to 0.003 eV/Å, and found its force constants by perturbation theory, at 300 eV and Γ. They were interpolated to 4×4×4 wavevectors, with the long-ranged forces of the Born charges. A mode's diffusivity sums its couplings to the others by the heat flux, and we gave that sum's delta function a Gaussian's standard deviation of 0.32 meV, which is four spacings of the lower half of the modes. The modes have Bose–Einstein statistics, and the structure is frozen at every temperature. Anharmonicity, the long free paths of sound waves, any electrons' heat and a film's interfaces are left out.", "known_error": "It usually reads low, and it failed its check on changes. For about 35 chalcogenide glasses and films at room temperature, it gave a median of about 0.75 of the measured value, and 0.6 to 1.15 for eight in ten. Most bulk selenides read about 0.7, as did Ge₂Sb₂Te₅, the best-measured film, while one laboratory's films and two Te-rich glasses mostly read high. It followed the changes among bulk Ge–Ga–Se glasses, but among like tellurides it did worse than assuming none. Other temperatures are unchecked, and many such glasses soften or crystallise below 600 K.", "at_300_k_w_per_m_k": 0.161, "along_x_y_and_z_at_300_k_w_per_m_k": [0.168, 0.153, 0.161], "by_temperature_w_per_m_k": {"100 K": 0.149, "150 K": 0.156, "200 K": 0.159, "250 K": 0.16, "300 K": 0.161, "400 K": 0.162, "500 K": 0.162, "600 K": 0.162}}, "dielectric_response": {"method": "Perturbation theory in r²SCAN+rVV10 by our DFT code, on one shifted k-point, with the ions' part from the harmonic modes at Γ. One soft mode can dominate that part in a cell.", "known_error": "These weren't checked against measurements, and defect levels in a quenched cell's gap can inflate them. In 99 chalcogenide cells the electronic constant was a median 6% above that of a method in VASP, and the static one 9%. In this cell, the program warned that the k-points may be too few for this response.", "electronic_dielectric_constant": 14.6, "static_dielectric_constant": 34.9, "mean_born_charges_e": {"Ge": 2.27, "Sb": 3.28, "Se": -2.24, "Te": -1.81}}, "run_times": ["r²SCAN+rVV10 relaxation, perturbation theory with a field and Allen–Feldman sums in our DFT code (100 atoms): 1,200 s on 16 vCPUs (AMD EPYC)."]}